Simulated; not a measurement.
{"molecule": "AlH3(thf)", "what": "The cross section and rate for the ionisation of trihydrido(tetrahydrofuran)aluminium by electrons, with its polarisability, in the gas", "formula": "C4H11AlO", "ligands": {"thf": "tetrahydrofuran"}, "about": "Each species is calculated as one molecule in vacuum, in its lowest form found. Molecules are chosen to fill series, and some have never been made.", "series": ["The ions of MH3(thf), in the gas", "The ions of Al(thf)X3, in the gas", "The ions of AlH3L (L neutral), in the gas"], "method": {"structure": "The lowest form found of the neutral, a singlet, from starts that the learned potential OrbMol-v2 proposed. It was relaxed in ωB97X-D3(BJ), in PySCF.", "cross_section": "The binary-encounter-Bethe (BEB) model of Kim and Rudd (Phys. Rev. A 50, 3954), a formula with no fitted constant, on the binding and kinetic energies of Hartree–Fock orbitals from PySCF 2.15.1. Those are in def2-TZVP. The level with the largest share (98%) of the orbital that ωB97X-D3(BJ)'s ion lacks is moved to ωB97M-V's vertical ionisation energy, as is any that lies above that, and the others keep Hartree–Fock's energies, which are often too deep. The rates depend strongly on those levels, so they're rougher than the peak. It's the total over all the ions that a collision gives, but leaves out excitation followed by autoionisation. Orbitals of like energies are listed together. Atoms beyond Ne have that basis uncontracted, and SBKJC core potentials, after Huo and Kim (Chem. Phys. Lett. 319, 576). Ionisation from those cores is left out.", "on_G₀W₀'s_levels": "The same sum, on ωB97X-D3(BJ)'s orbitals in that basis, with their binding energies from PySCF's G₀W₀ (density-fitted, by analytic continuation), and with no level moved. Each estimates a band of the photoelectron spectrum, without spin–orbit coupling, though beyond about 20 eV a real band often breaks up into satellites. Levels that DFT puts deeper than 40 eV only keep DFT's energies, and are marked so. A level's make-up is Löwdin's, in the free atoms' orbitals.", "dipole_and_polarisability": "ωB97M-V without its VV10 term, in PySCF, with all electrons in x2c-TZVPPall and diffuse functions. The polarisability is the electronic part alone, from the dipole in small static fields."}, "checks_against_measurements": ["On 13 measured peak cross sections of main-group molecules (etchants, CO2 and halides of Si, Ga, Ge and Sn), BEB on Hartree–Fock's levels is off by a mean of 1.54 Å² (20.6%), and it misses the limits that were set beforehand (20% in values, 50% in their differences, and 85% of those with the right sign). Its mean signed error is -9.8%, and its largest is 3.71 Å². Its differences between related molecules are 38% off, and 10 of the 11 that are clearly not zero have the right sign. On those 13, BEB on G₀W₀'s levels is off by 22.7%, and misses the limits too. On 7 more (alcohols, oxides of nitrogen and C2H2), which are too few to judge, the two are off by 12.5% and 20.6%, or 16.1% and 19.5% with a rough value for SiMe4.", "The rates, and the cross sections away from the peak, aren't checked.", "On 240 measured photoelectron bands up to 20 eV, of 50 small closed-shell molecules with no metal (matched in order), G₀W₀ is off by a mean of 0.24 eV (1.6%) and at most 1.0 eV, which passes the limit of 3% that was set beforehand. On 58 measured first bands of closed shells, many with heavy atoms, G₀W₀ is off by a mean of 0.15 eV (1.3%) and at most 0.5 eV, which passes the limit of 3% that was set beforehand. Radicals' aren't checked.", "On 16 measured polarisabilities (of hydrides, halides, three metallocenes and OsO4), ωB97M-V is off by a mean of 0.31 Å³ (3.6%), which passes the limit of 6% that was set beforehand, as do its trends. It had no case like this one, so this counts as unchecked."], "vertical_ionisation_energy_eV": {"ωB97M-V": 9.76, "PBE0-D3(BJ)": 9.5, "r²SCAN-D4": 9.35, "B2GP-PLYP-D3(BJ)": 9.7, "CCSD(T)": 9.86}, "Hartree–Fock_orbitals_[binding_eV,kinetic_eV,electrons]": [[10.4, 13.2, 4, "moved to the ionisation energy"], [13.1, 33.6, 2], [13.6, 32.2, 4], [14.2, 35.5, 2], [14.5, 35.5, 2], [15.7, 36.8, 2], [16.2, 36.2, 2], [17.1, 34.2, 2], [17.9, 38.0, 2], [19.7, 31.7, 2], [20.3, 37.0, 2], [22.9, 38.4, 2], [23.6, 41.1, 2], [28.1, 40.1, 2], [29.8, 39.9, 2], [39.3, 66.7, 2], [307.1, 436.0, 8], [561.4, 794.4, 2]], "BEB_cross_section_Å²": {"10 eV": 0.104, "12 eV": 0.987, "15 eV": 2.51, "20 eV": 5.72, "30 eV": 10.5, "50 eV": 14.4, "70 eV": 15.1, "100 eV": 14.6, "200 eV": 11.5, "500 eV": 6.72, "1000 eV": 4.07}, "its_peak": {"eV": 72, "Å²": 15.1}, "BEB_rate_coefficient_for_Maxwellian_electrons_m³_per_s": {"kT = 2 eV": {"value": 4.7e-16, "with_the_methods'_highest_and_lowest_ionisation_energies": [4.4e-16, 5.9e-16]}, "kT = 3 eV": {"value": 3.5e-15, "with_the_methods'_highest_and_lowest_ionisation_energies": [3.4e-15, 4.1e-15]}, "kT = 5 eV": {"value": 2.1e-14, "with_the_methods'_highest_and_lowest_ionisation_energies": [2.1e-14, 2.4e-14]}, "kT = 10 eV": {"value": 1.1e-13, "with_the_methods'_highest_and_lowest_ionisation_energies": [1.1e-13, 1.1e-13]}}, "on_G₀W₀'s_levels": {"G₀W₀_levels_[binding_eV,kinetic_eV,electrons,make-up]": [[10.1, 13.7, 4, "66% H 1s, 30% Al 3p"], [11.9, 49.4, 2, "52% O 2p, 26% H 1s"], [12.7, 26.3, 2, "45% H 1s, 20% Al 3s"], [13.0, 30.9, 2, "49% C 2p, 48% H 1s"], [13.5, 36.2, 4, "80% C 2p"], [14.6, 35.5, 2, "41% C 2p, 22% O 2p"], [15.3, 35.9, 2, "53% C 2p, 30% H 1s"], [15.8, 34.3, 2, "52% C 2p, 24% H 1s"], [16.8, 39.3, 2, "47% C 2p, 24% H 1s"], [18.1, 29.5, 2, "58% C 2p"], [18.5, 35.7, 2, "35% C 2p, 34% O 2p"], [20.8, 39.8, 2, "31% C 2p, 28% C 2s"], [21.2, 41.9, 2, "32% C 2s, 26% H 1s"], [24.9, 41.5, 2, "52% C 2s, 20% H 1s"], [26.0, 41.3, 2, "54% C 2s"], [33.6, 66.4, 2, "58% O 2s"], [281.2, 435.5, 8, "99% C 1s", "DFT's"], [525.0, 793.8, 2, "100% O 1s", "DFT's"]], "BEB_cross_section_Å²": {"12 eV": 0.75, "15 eV": 2.55, "20 eV": 6.21, "30 eV": 11.5, "50 eV": 15.6, "70 eV": 16.4, "100 eV": 15.8, "200 eV": 12.4, "500 eV": 7.2, "1000 eV": 4.35}, "its_peak": {"eV": 71, "Å²": 16.4}, "BEB_rate_coefficient_for_Maxwellian_electrons_m³_per_s": {"kT = 2 eV": 4.2e-16, "kT = 3 eV": 3.4e-15, "kT = 5 eV": 2.2e-14, "kT = 10 eV": 1.2e-13}, "agreement": "Its first level, at 10.06 eV, is 3% above ωB97M-V's vertical ionisation energy. Its peak is 8% above that on Hartree–Fock's levels, and its rate at kT = 3 eV is 2% below theirs."}, "in_ωB97M-V": {"dipole_moment_D": 5.97, "mean_polarisability_Å³": 12.4}, "atoms_in_ωB97X-D3(BJ)_Å": "Al 0.000 0.000 0.000; H -0.932 0.229 -1.280; H 0.934 -1.309 -0.017; H -0.508 0.496 1.433; C 3.140 2.379 -1.511; C 3.401 2.504 0.010; C 2.414 1.526 0.652; O 1.384 1.350 -0.349; C 2.063 1.301 -1.625; H 2.775 3.331 -1.922; H 4.041 2.096 -2.073; H 4.435 2.250 0.282; H 3.209 3.531 0.354; H 2.867 0.541 0.853; H 1.918 1.890 1.560; H 1.305 1.475 -2.398; H 2.487 0.290 -1.749", "run_times": ["ωB97X-D3(BJ) relaxations of a neutral species, with its vibrations, and its single points in four functionals and with spin–orbit coupling, and its ions at that structure, its Hartree–Fock orbitals and its dipole in small fields, in PySCF (17 atoms): 731 s on 8 vCPUs (AMD EPYC).", "ωB97X-D3(BJ) single points of a neutral and its cation, with the neutral's Hartree–Fock orbitals and G0W0 levels, in PySCF (17 atoms): 95 s on 4 vCPUs (Intel Xeon)."]}